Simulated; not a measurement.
{"formula": "Sr2MnSnCl8", "space_group": "P2/m", "property": "band gap", "method": {"name": "HSE06, without phonons or spin–orbit coupling, but for the values that name the coupling", "program": "dft"}, "notes": ["Whether the gap is direct is judged in the zone of the magnetic cell, which is twice as large as the crystal's primitive cell and folds its bands.", "Excitations within a partly filled d shell can absorb light far below this gap.", "That is with the moments along c, and is only an estimate, since a magnet's band edges may be other states in the two methods.", "The remaining notes are on the crystal's structure and ground state.", "r²SCAN+U+rVV10 can choose the wrong magnetic order, or give one to a crystal that really has none."], "caution": "The crystal's structure or ground state is in some doubt; see the notes after the results.", "structure": {"cell": {"a": 6.28, "b": 8.485, "c": 6.475, "beta": 90.43}, "sites": [["Sr", "2i", 0, 0.2407, 0], ["Mn", "1g", 0.5, 0, 0.5], ["Sn", "1h", 0.5, 0.5, 0.5], ["Cl", "2m", 0.2661, 0, 0.1753], ["Cl", "2n", 0.25, 0.5, 0.1429], ["Cl", "4o", 0.2721, 0.2266, 0.6419]], "relaxed_in": "r²SCAN+U+rVV10 (U = 1.7 eV on Mn)", "starting_structure": "a calculated one from the Alexandria database"}, "values": {"band_gap_eV": 4.08, "gap_type": "indirect", "least_direct_gap_eV": 4.15, "band_gap_with_spin_orbit_eV": 4.03, "sizes_of_the_largest_moments_within_atomic_spheres_μB": {"Mn": 4.53}}, "ground_state": {"method": "r²SCAN+U+rVV10", "program": "dft", "energy_above_hull_meV_per_atom": 78, "band_gap_eV": 3.44, "band_gap_with_spin_orbit_eV": 3.39, "magnetic_order": "antiferromagnetic", "kind_of_order_is_decided_in_this_method": false}, "notes_on_the_results": {"notes": ["The gap with spin–orbit coupling is HSE06's, less the 0.05 eV that the coupling takes from the gap in r²SCAN+U+rVV10 on this structure.", "The remaining notes are on the crystal's structure and ground state.", "The magnetic order is undecided, since the lowest states are too close to rank with confidence."], "on_the_method": {"known_error": "We have no test on such salts of divalent manganese, and in our tests on ten ionic halides without moments, to which it gave 4 to 6 eV, HSE06 was 1.1 to 2.6 eV narrower than the measured band gap."}}, "run_times": {"this_property": ["HSE06 single point with band energies (24 atoms, 12 k-points, bands at 3 k-points, spin-polarised): 48 s on 32 vCPUs (Intel Xeon)."]}}